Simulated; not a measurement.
{"formula": "K3Bi2ScS6", "space_group": "C2/m", "property": "refractive index and optical absorption", "method": {"name": "r²SCAN with spin–orbit coupling, by independent particles, with the shift that would give HSE06's gap without the coupling, and without excitons, local fields or phonons", "program": "dft", "known_error": "In our tests it missed 15 measured gaps of compounds of Tl, Pb or Bi by 0.4 eV on average, mostly too low, and eight refractive indices were 4% too high."}, "notes": ["Each transition is smeared by 0.1 eV, which limits how well an onset is placed.", "The remaining notes are on the crystal's structure and ground state.", "Without spin–orbit coupling, the gap in r²SCAN+rVV10 of a compound of Pb, Bi or Po can be far wider than the real one, as it is in PbTe and Bi₂Te₃.", "With spin–orbit coupling a gap in r²SCAN+rVV10 is usually too narrow, so it needn't be nearer the real one than the gap without."], "caution": "Some of these results are doubtful; see the notes after them.", "values": {"refractive_index_at_long_wavelengths": 2.69, "electronic_permittivity": 7.25, "refractive_index_at_589_nm": 3.17, "refractive_index_at_589_nm_by_polarisation": {"perpendicular to the ab plane": 2.71, "along a": 3.38, "along b": 3.38}, "birefringence_at_long_wavelengths": 0.349, "birefringence_at_589_nm": 0.667, "abbe_number": null, "onset_of_direct_absorption_at_1_per_μm_eV": 2.34, "onset_above_band_gap_eV": 0.28, "onset_of_direct_absorption_at_10_per_μm_eV": 2.46, "direct_absorption_at_589_nm_per_μm": 0.055, "efficiency_of_an_ideal_solar_cell_0.5_μm_thick_by_direct_absorption_percent": 14.7}, "structure": {"cell": {"a": 6.972, "b": 12.075, "c": 7.618, "beta": 107.81}, "sites": [["K", "2a", 0, 0, 0], ["K", "4g", 0, 0.328, 0], ["Bi", "4h", 0, 0.166, 0.5], ["Sc", "2d", 0, 0.5, 0.5], ["S", "4i", 0.2563, 0, 0.7065], ["S", "8j", 0.2248, 0.3435, 0.7049]], "relaxed_in": "r²SCAN+rVV10", "starting_structure": "a calculated one from the Alexandria database"}, "ground_state": {"method": "r²SCAN+rVV10", "program": "dft", "energy_above_hull_meV_per_atom": 5, "magnetic_order": "none"}, "notes_on_the_results": {"notes": ["Every transition is moved up by 0.33 eV, which without the coupling would make the least direct gap 2.66 eV, as in HSE06. The coupling narrows r²SCAN's least direct gap by 0.56 eV, to 1.77 eV, which the shift makes 2.10 eV. It narrows r²SCAN's band gap by 0.56 eV, and the same change turns the 2.63 eV in HSE06 into 2.06 eV.", "The polarisations' onsets lie close together: their spread, from where one reaches 1 per μm to where all do, is 0.07 eV.", "Up to 9 eV, the mean ε₂, smoothed by 0.1 eV, has 5 peaks, of which the lowest in energy and the most prominent are 6.9 at 2.6 eV, 9.8 at 3.5 eV, 8.8 at 5.1 eV and 11 at 5.9 eV.", "Light of 589 nm lies above the direct gap, so the index there is the real part of a complex one, which we haven't tested and which can change fast with the wavelength. The mean index rises by 0.8227 from 656 to 486 nm, for an Abbe number of 2.6, which doesn't count, since the crystal absorbs at or near those wavelengths.", "Sunlight (AM1.5G) offers 13.3 mA/cm² above the band gap of 2.06 eV, of which a film 500 nm thick on a mirror, with no reflection at its front, absorbs 9.1. With only the radiative loss of a perfect absorber with that gap, a film's efficiency would be 14.7%.", "Without the coupling, by the same functional and shift, absorption would reach 1 per μm at 3.03 eV, which is 0.40 eV above its band gap of 2.63 eV; the spread between polarisations would be 0.09 eV; the index at 589 nm would be 2.86; a film's efficiency would be 3.8%."]}, "run_times": {"this_property": ["r²SCAN single point, 2 runs (12 atoms): 12 s (32 k-points) and 31 s (135 k-points) on 4 vCPUs (Intel Xeon).", "r²SCAN single point with band energies (12 atoms, 32 k-points, bands at 76 k-points): 10 s on 16 vCPUs (Intel Xeon).", "r²SCAN single point with band energies (12 atoms, 32 k-points, bands at 46 k-points): 27 s on 4 vCPUs (Intel Xeon).", "HSE06 single point with band energies (12 atoms, 36 k-points, bands at 5 k-points): 28 s on 16 vCPUs (Intel Xeon).", "r²SCAN+SOC single point with band energies (12 atoms, 32 k-points, with a search for the band edges over many further k-points): 17 s on 16 vCPUs (Intel Xeon).", "r²SCAN+SOC single point with independent-particle optics (12 atoms, 36 k-points, 972-point k-mesh for the optics, 226 bands): 8.3 min on 16 vCPUs (Intel Xeon).", "r²SCAN single point with independent-particle optics (12 atoms, 36 k-points, 972-point k-mesh for the optics, 113 bands): 48 s on 16 vCPUs (Intel Xeon).", "r²SCAN single point with independent-particle optics (12 atoms, 63 k-points, 113 bands, k·p interpolation between the k-points): 67 s on 4 vCPUs (Intel Xeon).", "Together these used 2.8 vCPU-hours."]}}